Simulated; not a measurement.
{"formula": "Sr2RhIrN2", "space_group": "Pmmm", "property": "plasma frequency and Fermi velocity", "method": {"name": "r²SCAN", "program": "The DFT code and BoltzTraP2 26.3.1", "known_error": "In our tests on 28 metals, its plasma frequencies missed the measured ones by 13% in the median and were mostly too high, most of all in the magnets Fe and FeSn, at 1.7 and 2.6 times the measured."}, "notes": ["BoltzTraP2 interpolated the bands from 320 irreducible k-points. The sums over the Fermi surface are at 300 K, without spin–orbit coupling. The plasma frequency is Drude's, unscreened. All electrons are taken to have one mean free path λ, which isn't calculated. Correlations that make electrons heavier are left out."], "structure": {"cell": {"a": 3.737, "b": 3.777, "c": 7.871}, "sites": [["Sr", "2q", 0, 0, 0.2485], ["Rh", "1f", 0.5, 0.5, 0], ["Ir", "1h", 0.5, 0.5, 0.5], ["N", "1b", 0.5, 0, 0], ["N", "1g", 0, 0.5, 0.5]], "relaxed_in": "r²SCAN", "starting_structure": "a calculated one from the Open Quantum Materials Database"}, "values": {"plasma_frequency_eV": 5.35, "rms_fermi_velocity_1e5_m_per_s": 8.08, "resistivity_times_mean_free_path_1e-16_ohm_m2": 14.3, "lowest_plasma_frequency_eV": 1.57, "highest_plasma_frequency_eV": 6.76, "resistivity_times_mean_free_path_along_best_axis_1e-16_ohm_m2": 9.82, "resistivity_times_mean_free_path_along_worst_axis_1e-16_ohm_m2": 128}, "ground_state": {"method": "r²SCAN", "program": "dft", "energy_above_hull_meV_per_atom": 0, "magnetic_order": "none"}, "notes_on_the_results": {"notes": ["The plasma frequency is 6.76 eV along a, 6.14 along b and 1.57 along c, with a root mean square of 5.35. On their own k-mesh, these sums have 0.31 states per eV and atom at the Fermi level.", "The resistivity times λ is 9.82 × 10⁻¹⁶ Ω m² along a, 9.95 along b and 128 along c, with a harmonic mean of 14.3."]}, "run_times": {"this_property": ["r²SCAN single point with band energies (6 atoms, 384 k-points, bands at 125 k-points): 13 s on 4 vCPUs (AMD EPYC).", "r²SCAN single point with band energies, 2 runs (6 atoms, 384 k-points, bands at 320 k-points): 8 s each on 16 vCPUs (AMD EPYC).", "BoltzTraP2, band interpolation and Boltzmann transport, 2 runs (6 atoms, 6 bands): 9 s (125 irreducible k-points) and 12 s (320 irreducible k-points) on 4 vCPUs (Intel Xeon).", "Together these used 6.5 vCPU-minutes."]}}